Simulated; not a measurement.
{"formula": "Ba2Ag4Ga3Sn", "space_group": "P-4m2", "property": "Mössbauer parameters", "of": {"nucleus": "119Sn"}, "method": {"name": "r²SCAN", "program": "dft", "known_error": "In our tests its isomer shifts missed 27 measured ones by 0.12 mm/s on average, and its splittings were typically a quarter off, and too large for tin(II)."}, "notes": ["The parameters are for atoms at rest. Velocities are for the γ ray of 23.87 keV. The splitting has the sign of eQVzz, for the excited level's tabulated quadrupole moment Q of −132 mb (Stone, IAEA, INDC(NDS)-0833, 2021).", "The isomer shift is against CaSnO₃ or SnO₂, from the density at the nucleus by a straight line that is fitted to the measured shifts of 27 sites. How well it ranks similar crystals hasn't been tested.", "Spin–orbit coupling is left out, which can move the gradients at and beside Sn. In our tests it moved some heavy elements' by next to nothing, and Bi's in Bi₂Se₃ by over half."], "values": {"sites": {"Sn": {"isomer_shift_mm_per_s": 2.12, "quadrupole_splitting_mm_per_s": 1.3, "Vzz_1e21_V_per_m2": -15.7, "asymmetry": 0, "Vzz_axis": "along c"}}}, "structure": {"cell": {"a": 4.715, "c": 10.927}, "sites": [["Ba", "2g", 0, 0.5, 0.2459], ["Ag", "1a", 0, 0, 0], ["Ag", "1b", 0.5, 0.5, 0], ["Ag", "2g", 0, 0.5, 0.6412], ["Ga", "1c", 0.5, 0.5, 0.5], ["Ga", "2g", 0, 0.5, 0.8873], ["Sn", "1d", 0, 0, 0.5]], "relaxed_in": "r²SCAN", "starting_structure": "a calculated one from the Alexandria database"}, "ground_state": {"method": "r²SCAN", "program": "dft", "energy_above_hull_meV_per_atom": 72, "magnetic_order": "none"}, "notes_on_the_results": {"notes": ["By Löwdin's projections, Sn's valence shell holds 1.46 s and 2.85 p electrons, of which the p orbital along the axis of Vzz holds 1.10 electrons, and the two across it 0.87 each on average. These counts move charge from anions to cations, so they compare only between sites with like neighbours, and to about 0.03 electron. In our tests such counts followed large changes of a gradient, but not always those of about 10%. In a few test crystals an s electron was worth about +3.6 mm/s of shift, and a p electron −0.4."]}, "run_times": {"this_property": ["r²SCAN single point with electric field gradients, 2 runs (10 atoms): 21 s (768 k-points) and 31 s (1,620 k-points) on 16 vCPUs (AMD EPYC).", "r²SCAN single point (10 atoms, 384 k-points): 53 s on 4 vCPUs (AMD EPYC).", "Together these used 17 vCPU-minutes."]}}